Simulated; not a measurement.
{"formula": "Sr6Au2P", "space_group": "Pnnm", "property": "Mössbauer parameters", "of": {"nucleus": "197Au"}, "method": {"name": "r²SCAN", "program": "dft", "known_error": "Those of linear gold(I) were 11 to 38% too small, and those of square-planar gold(III) up to 1.9 mm/s off, most of all where the measured one is near zero."}, "notes": ["Spin–orbit coupling is left out, which can move the gradients at and beside Au. In our tests it moved some heavy elements' by next to nothing, and Bi's in Bi₂Se₃ by over half.", "The line was fitted to shifts from −1.47 to +2.45 mm/s, so one outside that range may be further off."], "values": {"sites": {"Au": {"isomer_shift_mm_per_s": null, "quadrupole_splitting_mm_per_s": 1.03, "Vzz_1e21_V_per_m2": 9.56, "asymmetry": 0.33, "Vzz_axis": "at 39° to its shortest bond (to Sr)"}}}, "structure": {"cell": {"a": 7.281, "b": 7.773, "c": 13.169}, "sites": [["Sr", "4g", 0.2289, 0.1735, 0], ["Sr", "8h", 0.233, 0.6633, 0.162], ["Au", "4e", 0, 0, 0.1776], ["P", "2c", 0, 0.5, 0]], "relaxed_in": "r²SCAN", "starting_structure": "a calculated one from the Alexandria database"}, "ground_state": {"method": "r²SCAN", "program": "dft", "energy_above_hull_meV_per_atom": 60, "magnetic_order": "none", "kind_of_order_is_decided_in_this_method": false}, "notes_on_the_results": {"notes": ["The parameters are for atoms at rest. Velocities are for the γ ray of 77.3 keV. The splitting has the sign of eQVzz, for the ground level's tabulated quadrupole moment Q of +547 mb (Stone, IAEA, INDC(NDS)-0833, 2021).", "At Au the isomer shift comes out as +8.28 mm/s.", "By Löwdin's projections in the DFT code, Au's d orbitals hold 9.70 electrons, and dxy + dx²−y² − (dxz + dyz)/2 − dz² is 0.00, with z along the axis of Vzz. These counts move charge from anions to cations, so they compare only between sites with like neighbours, and to about 0.03 electron. A positive imbalance makes Vzz more positive, but uneven p orbitals, which aren't counted, often outweigh it.", "The isomer shift is against a source in Pt, from the density at the nucleus by a straight line that is fitted to the measured shifts of 12 sites. It misses those by nearly a fifth of their range, so the shift isn't given as a value."]}, "run_times": {"this_property": ["r²SCAN single point with electric field gradients (18 atoms, 240 k-points): 4.9 min on 4 vCPUs (Intel Xeon).", "r²SCAN single point with electric field gradients on a coarser k-mesh as a check (18 atoms, 120 k-points): 39 s on 4 vCPUs (Intel Xeon).", "r²SCAN single point (18 atoms, 120 k-points): 19 s on 16 vCPUs (AMD EPYC).", "Together these used 27 vCPU-minutes."]}}